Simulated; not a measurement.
{"formula": "SrB2S4", "space_group": "P2_1/c", "property": "point defect", "of": {"defect": "S on B's site", "site": ["B", "4e", 0.2709, 0.7278, 0.8202]}, "method": {"name": "HSE06 supercell at one k-point, with the atoms held where r²SCAN left them after a search in PBEsol, and corrected for its size", "program": "VASP 6.6.1, with our DFT code for the band gap and the permittivities, and pydefect 0.10.1 for the correction", "known_error": "This sort of defect wasn't checked systematically, but donors' levels deeper than 0.1 eV were 0.3 eV from measured ones on average, and anion vacancies' 0.5 eV; it binds localised holes less deeply than our study in r²SCAN, by up to 2 eV in the widest gaps."}, "notes": ["Only the nearest neighbours are listed, so longer bonds may be left out.", "The remaining notes are on the crystal's structure and ground state.", "The gap in r²SCAN is typically 20 to 30% too narrow, by our tests."], "caution": "Some of these results are doubtful; see the notes after them.", "values": {"host_band_gap_eV": 3.83, "stable_charges": [3, 2, 1, 0, -1, -3], "further_charges_may_be_stable": true, "transition_levels": [{"charges": "+3/+2", "above_valence_band_eV": 0.33, "below_conduction_band_eV": 3.49}, {"charges": "+2/+1", "above_valence_band_eV": 0.66, "below_conduction_band_eV": 3.16}, {"charges": "+1/0", "above_valence_band_eV": 0.85, "below_conduction_band_eV": 2.98}, {"charges": "0/-1", "above_valence_band_eV": 1.28, "below_conduction_band_eV": 2.55}, {"charges": "-1/-3", "above_valence_band_eV": 2.25, "below_conduction_band_eV": 1.58}]}, "structure": {"cell": {"a": 6.512, "b": 14.204, "c": 6.12, "beta": 109.98}, "sites": [["Sr", "4e", 0.1889, 0.1032, 0.3043], ["B", "4e", 0.2709, 0.7278, 0.8202], ["B", "4e", 0.4657, 0.5839, 0.5689], ["S", "4e", 0.0857, 0.7389, 0.0062], ["S", "4e", 0.2673, 0.0075, 0.8563], ["S", "4e", 0.3708, 0.5998, 0.8301], ["S", "4e", 0.4724, 0.1957, 0.0609]], "relaxed_in": "r²SCAN", "starting_structure": "a measured one from the Crystallography Open Database"}, "ground_state": {"method": "r²SCAN", "program": "our DFT code", "energy_above_hull_meV_per_atom": 0, "magnetic_order": "none"}, "notes_on_the_results": {"notes": ["Charges from +3 to −3 were calculated, in a supercell of 84 atoms whose images lie 10.3 Å apart. There, at one mean-value k-point, away from Γ, VASP relaxed 29 defect structures with PBEsol, and then, with r²SCAN, the best at each charge that the defect held. A relaxation stops, often at its first step in the second functional, once it is predicted to gain under 4 meV more in the first or 8 meV in the second, and that gain is counted. One that runs out of steps may have up to 50 meV left. The size correction (after Kumagai and Oba) uses a static permittivity of 8.4 to 10.9 by axis. Of two sites it is on the one that is lowest at a charge of +3, by 0.11 eV in PBEsol. Its other charges were started only there, and on another site its levels may differ.", "VASP then ran HSE06 on eight of the defect's structures and on the perfect cell, with the atoms held. Those are the states that were stable in r²SCAN or might become so, and the hybrid hasn't tested any other charge. The valence-band top is the perfect cell's highest level, moved by r²SCAN's step from its k-point to the true top, and the gap of 3.8 eV is HSE06's by our DFT code.", "As the Fermi level rises through the gap, the defect's charge seems to go from +3 to +2, then +1, then 0, then −1, then −3. (+3/+2) lies 0.33 eV above the valence-band top and 3.49 eV below the conduction-band bottom. (+2/+1) lies 0.66 eV above the valence-band top and 3.16 eV below the conduction-band bottom. (+1/0) lies 0.85 eV above the valence-band top and 2.98 eV below the conduction-band bottom. (0/−1) lies 1.28 eV above the valence-band top and 2.55 eV below the conduction-band bottom. (−1/−3) lies 2.25 eV above the valence-band top and 1.58 eV below the conduction-band bottom. It takes more than one electron at once (negative U), and there the charge −2 lies 0.14 eV higher.", "Counting from the valence-band top, the study from r²SCAN's energies, in the same gap, has (+3/+2) at 0.29 eV; (+2/+1) at 0.58 eV; (+1/0) unsettled at 0.78 eV; (0/−1) at 1.50 eV; (−1/−3) at 2.18 eV. That study's energy at a charge of 0 isn't plain r²SCAN's, whose self-interaction tends to spread a carrier. The trapped hole's energy is taken from its orbital, as calculated in the same structure without that carrier.", "At a charge of +3, it has 3 S at 2.08 Å, where B had 4 S at 1.92 to 1.95 Å (of which 1 S is now 3.26 Å away), and one S atom has moved 1.6 Å away from the defect's site, and two S have formed a bond of 2.08 Å. At a charge of +2, with one unpaired electron and 83% of the atoms' spin on two S, it has 2 S at 2.05 Å, where B had 4 S at 1.92 to 1.95 Å (of which 2 S are now 2.61 to 3.09 Å away), and lies 0.3 Å off the site, and one S atom has moved 1.5 Å away from the defect's site, and two S have formed a bond of 2.09 Å. At a charge of +1, it has 3 S at 2.11 to 2.15 Å, where B had 4 S at 1.92 to 1.95 Å (of which 1 S is now 2.66 Å away). At a charge of 0, with one unpaired electron and 81% of the atoms' spin on two S, it has 1 B at 1.92 Å and 1 S at 2.06 Å, where B had 4 S at 1.92 to 1.95 Å (of which 3 S are now 2.65 to 2.93 Å away), and lies 0.9 Å off the site, and one S atom has moved 1.7 Å away from the defect's site, and two S have formed a bond of 2.04 Å. At a charge of −1, it has 1 B at 1.88 Å and 1 S at 2.08 Å, where B had 4 S at 1.92 to 1.95 Å (of which 3 S are now 2.73 to 3.23 Å away), and lies 1.3 Å off the site, and one S atom has moved 2.0 Å away from the defect's site, and two S have formed a bond of 2.03 Å.", "With self-interaction taken out, the study in r²SCAN traps a hole 1.50 eV from the valence-band top, at a charge of 0. Methods can differ by half an eV or more on such a carrier, even on one structure.", "The study in r²SCAN has these doubts, which the hybrid hasn't tested. A separate search, for the crystal's doping limits, found this defect lower, with a formation energy at the valence-band top of 1.58 eV at a charge of +1, though perhaps on another site. So a stable charge or a level may be missing or wrong here.", "The charge +1 is stable by only 0.09 eV, which is within this method's error, so it may not be stable at all. HSE06 often makes so wide a gap too narrow, by a few tenths of an eV or, in the widest, by over 2 eV, so levels may lie further from one edge or both than is given, and one just inside the true gap may be missed."]}, "run_times": {"this_property": ["Our DFT code, r²SCAN single point (28 atoms, 20 k-points): 17 s on 4 vCPUs (AMD EPYC).", "Our DFT code, HSE06 single point with band energies (28 atoms, 12 k-points, bands at 1 k-point): 1.8 min on 16 vCPUs (AMD EPYC).", "Our DFT code, r²SCAN single point with band energies (28 atoms, 40 k-points, bands at 4 k-points): 12 s on 16 vCPUs (AMD EPYC).", "Our DFT code, r²SCAN DFPT Γ-point phonons, permittivity and Born charges with their ground state (28 atoms, 20 k-points, 80-point k-mesh for the density and further k-points of its own for the field's response): 2.5 min on 16 vCPUs (AMD EPYC).", "pydefect, finite-size charge corrections, 46 runs: 2 to 4 s each on 4 vCPUs, summing to 2.3 min.", "Its runs, timed or not, include those on the perfect crystal, and the semilocal search for the defect's structures."]}}